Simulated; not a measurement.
{"film": "borophosphosilicate glass with three B and two P to 14 Si", "guest": "Be", "charge": "0", "method": "Plane-wave PAW DFT in our DFT code, at Γ, in fixed periodic cells with one added atom of the guest. Many starts were proposed by a learned potential, and r²SCAN found every structure here, with a cutoff of 330 eV, coarse grids and a held total spin. Energies are single points at those structures, with a free spin and the program's search for lower electronic states, in r²SCAN, r²SCAN+rVV10 and PBEsol at 570 eV, and in HSE06 and DD-PBE0 at 510 eV. (The cutoffs are smooth, and the program's warnings quote their upper ends, 10% higher.) Another method may prefer another site, spin or path than r²SCAN's. DD-PBE0 is PBE0 with 1/ε∞ of exact exchange, here 0.46. A full shell with a wide gap was tested for a magnetic state only in r²SCAN. There is no spin–orbit coupling, and no thermal or zero-point term. A cell's highest filled and lowest empty Kohn–Sham levels are given where they lie at the guest, shifted for its images, which can put them outside the gap.", "cells": "The film is modelled by 5 periodic cells, with no surface, which were chosen from 12 for a low energy and a wide gap. Each was built from chosen groups, with no dangling bond, by Wooten, Winer and Weaire's bond switching on our own rough springs, at a chosen 2.18 g/cm³, so its chemistry is assumed, and a deposited film has more defects. The learned potential PET-MAD-S 1.6 then relaxed each, with or without a brief anneal, and kept whichever of 40 or more local disturbances lowered it, and r²SCAN+rVV10 relaxed it to zero stress. This record uses 2 of them.", "check_against_measurements": "This film and charge haven't been checked. In the method's main check, which it missed, singly charged ions' barriers in SiO₂ and As₂Se₃ were about a quarter too low. Six looser comparisons were from 56% too low to 31% too high, and four disputed or doubtful measurements were missed by factors of 2 to 9.", "known_errors": "Cells' barriers scatter by a median 21% of their mean. A missed chain leaves a barrier too high, and a missed site too low. Searched twice as hard from another seed, 11 barriers under 2.8 eV moved by a mean of 7% (37% at worst). Higher ones are usually too high: 11 moved by a mean of 12% (39% at worst), mostly downwards. The RPA, at r²SCAN's structures, differed from 113 full shells' barriers by a mean of 4%, and VASP's r²SCAN from 14 barriers by 1%. In cells four times as large, 9 barriers at charge +1 moved by a mean of 1.4%, and 3 other saddles weren't found again. Real films have rarer and deeper traps, and other defects, than a few small cells do.", "film_alone": {"atoms_in_a_cell": {"Si": 28, "B": 6, "P": 4, "O": 75}, "density_g_per_cm3": 2.26, "r²SCAN_permittivity_at_Γ_as_a_median_of_three_cells": {"static": 3.95, "optical": 2.19}, "gap_at_Γ_eV": {"r²SCAN": 5.89, "r²SCAN+rVV10": 5.76, "PBEsol": 5.25, "HSE06": 7.01, "DD-PBE0": 9.91}}, "definitions": "A cell's barrier is the highest top on the lowest chain of hops found that takes the guest from its lowest site to a site at least 10 Å away, and counts from the lowest site. The search, in r²SCAN, pulled the guest from the low sites in many directions, ran elastic bands between some of them, converged the saddles that mattered, and relaxed to both sides of each. The other methods were run only at the first site and r²SCAN's one or two highest tops, so they can miss their own highest. It's that atom's own barrier, with no field and no other defect. The charge is the whole cell's, and the barrier has no correction for its images. The film's strain energy is that of its atoms as they stand, with the guest taken away, over the untouched film. Its lasting change compares the last site with the first, each emptied and relaxed. Two of the film's atoms count as bonded up to 0.33 Å over their covalent radii's sum, unless both are Si, Ge, B or P and they share two or more N, O or C neighbours. A bond is listed as broken or made only if their distance also changes by over 0.5 Å, and a metal's contacts with metals, Si or Ge aren't listed.", "this_charge's_mean_energy_over_the_stablest_at_mid-gap_eV": {"r²SCAN": 0.0, "HSE06": 0.0}, "mean_barrier_eV": {"r²SCAN": 3.84, "r²SCAN+rVV10": 3.79, "PBEsol": 3.37, "HSE06": 3.93, "DD-PBE0": 4.19}, "methods_spread_percent_of_r²SCAN's": 21, "methods_agree_on_the_cells'_order": true, "rates": {"about": "log₁₀ of the rate a second of such a move, from each method's mean barrier, with an assumed prefactor of 10¹³ a second, no field, and the film and the charge unchanged. An error of 0.2 eV is 1.5 powers of ten at 400 °C.", "100 °C": {"r²SCAN": -38.9, "r²SCAN+rVV10": -38.2, "PBEsol": -32.5, "HSE06": -40.1, "DD-PBE0": -43.6, "r²SCAN's_slowest_and_fastest_cells": [-49.9, -27.8]}, "400 °C": {"r²SCAN": -15.7, "r²SCAN+rVV10": -15.4, "PBEsol": -12.2, "HSE06": -16.4, "DD-PBE0": -18.4, "r²SCAN's_slowest_and_fastest_cells": [-21.9, -9.6]}}, "by_cell": {"cell 1": {"search": "9 paths that a learned potential proposed, 434 pulls (89 of them drawing together atoms of the film that had lost a bond) and 12 bands met 306 sites and 46 converged saddles, in 29,115 force calls, of which the last 7,664 gained little or nothing.", "barrier_eV": {"r²SCAN": 3.02, "r²SCAN+rVV10": 3.01, "PBEsol": 2.53, "HSE06": 2.98, "DD-PBE0": 3.14}, "r²SCAN": {"lowest_site": {"film's_bonds_changed": {"broken": {"Si–O": 1, "P–O": 1}, "made": {"Si–O": 1}}, "neighbours_Å": "O 1.49, O 1.53, O 1.67", "guest's_Bader_charge_e": 1.77, "cell's_moment_μB": 0, "highest_filled_level": {"over_the_film's_valence_edge_eV": 1.78, "share_on_the_guest": 0.01}, "film's_strain_energy_eV": 6.94, "atoms_within_3.6_Å_of_the_guest_xyz": "O 0.55 -0.25 1.36; O 0.17 1.34 -0.70; O -0.73 -1.34 -0.67; P -0.63 -2.82 -0.44; Si 1.34 0.38 2.57; O 2.61 -1.31 -0.75; P 0.59 2.80 -1.07; O 0.78 -3.19 0.06; B 2.61 -0.86 -2.05"}, "highest_top": {"distance_from_the_lowest_site_Å": 1.9, "film's_bonds_changed_since_then": {"broken": {"P–O": 1}, "made": {"Si–O": 1, "B–O": 1, "P–O": 1}}, "neighbours_Å": "O 1.47, O 1.63, O 2.01, O 2.01", "guest's_Bader_charge_e": 1.78, "cell's_moment_μB": 0, "highest_filled_level": {"over_the_film's_valence_edge_eV": 1.2, "share_on_the_guest": 0.02}, "film's_strain_energy_eV": 8.37, "atoms_within_3.6_Å_of_the_guest_xyz": "O -0.34 1.39 0.31; O 1.36 -0.81 0.38; O 0.01 -0.04 -2.01; O -0.76 -1.74 0.66; B 2.18 -0.46 -0.71; Si 0.92 -2.42 1.05; O 2.57 0.82 -0.82; P -0.34 2.52 1.43; Si -1.28 0.83 -2.68; O 0.01 1.52 2.69; O 2.24 -1.34 -1.75; O -2.55 0.28 -1.85; Si 1.12 -1.00 -2.86"}, "hops": [{"top_eV": 2.42, "top_is": "the highest point of a pull or a band, as no saddle converged", "neighbours_at_the_top_Å": "O 1.47, O 1.62, O 1.63", "next_site_eV": 0.8, "neighbours_there_Å": "O 1.46, O 1.60, O 1.61", "guest_moves_Å": 0.2, "film's_largest_move_Å": 3.1}, {"top_eV": 2.09, "neighbours_at_the_top_Å": "O 1.56, O 1.60, O 1.65, O 2.03", "next_site_eV": 1.03, "neighbours_there_Å": "O 1.58, O 1.61, O 1.67, O 1.90", "guest_moves_Å": 0.5, "film's_largest_move_Å": 1.1, "lesser_sites_passed": 4}, {"top_eV": 3.02, "neighbours_at_the_top_Å": "O 1.47, O 1.63, O 2.01, O 2.01", "next_site_eV": 1.41, "neighbours_there_Å": "O 1.51, O 1.57, O 1.66", "guest_moves_Å": 4.7, "film's_largest_move_Å": 2.8, "lesser_sites_passed": 4}, {"top_eV": 2.96, "neighbours_at_the_top_Å": "O 1.64, O 1.72, O 1.77, O 2.04", "next_site_eV": 1.74, "neighbours_there_Å": "O 1.56, O 1.63, O 1.67, O 1.99", "guest_moves_Å": 5.4, "film's_largest_move_Å": 2.6, "lesser_sites_passed": 8}, {"top_eV": 2.6, "top_is": "the highest point of a pull or a band, as no saddle converged", "neighbours_at_the_top_Å": "O 1.49, O 1.60, O 1.63", "next_site_eV": 1.13, "neighbours_there_Å": "O 1.58, O 1.62, O 1.78, O 1.83", "guest_moves_Å": 3.8, "film's_largest_move_Å": 1.5, "lesser_sites_passed": 1}, {"top_eV": 2.07, "top_is": "a site with next to no barrier beside it", "neighbours_at_the_top_Å": "O 1.52, O 1.60, O 1.82", "next_site_eV": 2.07, "neighbours_there_Å": "O 1.52, O 1.60, O 1.82", "guest_moves_Å": 1.5, "film's_largest_move_Å": 1.3, "lesser_sites_passed": 1}], "film's_bonds_changed_at_the_end": {"broken": {"Si–O": 1, "B–O": 1, "P–O": 1}, "made": {"Si–O": 1, "B–O": 2, "P–O": 1}}, "lasting_change_in_the_film_eV": 2.75}}, "cell 2": {"search": "9 paths that a learned potential proposed, 764 pulls (254 of them drawing together atoms of the film that had lost a bond) and 20 bands met 418 sites and 51 converged saddles, in 51,793 force calls, of which the last 15,326 gained little or nothing.", "barrier_eV": {"r²SCAN": 4.66, "r²SCAN+rVV10": 4.58, "PBEsol": 4.2, "HSE06": 4.88, "DD-PBE0": 5.23}, "r²SCAN": {"lowest_site": {"film's_bonds_changed": {"broken": {"P–O": 1}}, "neighbours_Å": "O 1.50, O 1.52, O 1.60", "guest's_Bader_charge_e": 1.76, "cell's_moment_μB": 0, "highest_filled_level": {"over_the_film's_valence_edge_eV": 1.54, "share_on_the_guest": 0.02}, "film's_strain_energy_eV": 6.5, "atoms_within_3.6_Å_of_the_guest_xyz": "O 1.48 0.06 -0.24; O -0.76 1.23 0.45; O -0.71 -1.31 -0.57; Si 2.19 -0.49 -1.52; P -0.59 2.65 -0.21; P -0.11 -2.27 -1.56; O 1.34 -1.91 -1.93; O 1.04 2.80 -0.49; O -0.98 2.30 -1.80; O 2.15 0.44 -2.85"}, "highest_top": {"distance_from_the_lowest_site_Å": 4.8, "film's_bonds_changed_since_then": {"broken": {"P–O": 1}, "made": {"P–O": 1}}, "neighbours_Å": "O 1.46, O 1.67, O 1.86, O 2.12", "guest's_Bader_charge_e": 1.77, "cell's_moment_μB": 0, "film's_strain_energy_eV": 8.57, "atoms_within_3.6_Å_of_the_guest_xyz": "O 0.77 -0.79 -0.95; O -1.29 1.04 -0.17; O 0.06 -0.65 1.74; O 1.23 1.69 0.36; Si 2.32 -1.02 -0.77; Si -1.71 1.72 1.33; Si 1.72 -0.56 2.16; O 2.58 -0.79 0.86; Si -1.58 1.87 -1.64; P 1.13 2.11 1.78; O -0.94 0.97 -2.78; O -0.39 2.17 2.18; Si -1.29 -0.70 2.78; O -2.27 0.45 2.16; P -1.04 -3.10 -0.78; O 1.80 1.02 2.70; O 3.07 0.08 -1.72"}, "hops": [{"top_eV": 2.96, "neighbours_at_the_top_Å": "O 1.46, O 1.50, O 1.96", "next_site_eV": 2.23, "neighbours_there_Å": "O 1.49, O 1.49, P 2.10", "guest_moves_Å": 1.8, "film's_largest_move_Å": 1.9, "lesser_sites_passed": 3}, {"top_eV": 3.88, "neighbours_at_the_top_Å": "O 1.40, P 1.94, O 2.03", "next_site_eV": 3.07, "neighbours_there_Å": "O 1.45, O 1.76, P 2.10", "guest_moves_Å": 1.9, "film's_largest_move_Å": 1.0}, {"top_eV": 4.66, "neighbours_at_the_top_Å": "O 1.46, O 1.67, O 1.86, O 2.12", "next_site_eV": 4.26, "neighbours_there_Å": "O 1.45, O 1.61, O 1.65", "guest_moves_Å": 2.4, "film's_largest_move_Å": 0.6}, {"top_eV": 4.57, "neighbours_at_the_top_Å": "O 1.43, O 1.57, O 1.65", "next_site_eV": 2.17, "neighbours_there_Å": "O 1.49, O 1.51, O 1.56", "guest_moves_Å": 2.2, "film's_largest_move_Å": 1.8, "lesser_sites_passed": 4}, {"top_eV": 3.51, "neighbours_at_the_top_Å": "O 1.41, O 1.49", "next_site_eV": 2.65, "neighbours_there_Å": "O 1.46, O 1.53, O 1.69", "guest_moves_Å": 1.3, "film's_largest_move_Å": 1.9}, {"top_eV": 3.81, "neighbours_at_the_top_Å": "O 1.47, O 1.48, O 1.94, O 1.98", "next_site_eV": 3.72, "neighbours_there_Å": "O 1.46, O 1.46, O 1.68", "guest_moves_Å": 3.8, "film's_largest_move_Å": 2.9, "lesser_sites_passed": 4}], "film's_bonds_changed_at_the_end": {"broken": {"Si–O": 2, "P–O": 1}, "made": {"Si–P": 1, "Si–O": 1, "P–O": 1}}, "lasting_change_in_the_film_eV": 7.19}}}, "doubts": ["Some of these results are doubtful; see the notes after them."], "notes_on_the_results": {"doubts": ["In cell 1 the guest leaves the film damaged, so a lower way probably exists, which may be a collective one.", "In cell 2 the guest leaves the film damaged, so a lower way probably exists, which may be a collective one."]}, "run_times": ["further relaxations at one charge, in r²SCAN at the searches' cutoff, in our DFT code, 2 runs (114 atoms): 94 to 117 s each on one H100.", "a stretch of the search for hops, in r²SCAN at the searches' cutoff, in our DFT code, 5 runs (114 atoms): 400 to 3,730 s each on one H100.", "searches for saddles and their ends with a learned potential, and not DFT, 4 runs (114 atoms): 500 to 767 s each on one shared H100.", "saddles from proposed paths, in r²SCAN at the searches' cutoff, in our DFT code, 2 runs (114 atoms): 318 to 328 s each on one H100.", "bands that could complete a lower chain, in r²SCAN at the searches' cutoff, in our DFT code, 2 runs (114 atoms): 31 to 65 s each on one H100.", "single points in r²SCAN, with the search for lower states, in our DFT code, 8 runs (113 to 114 atoms): 74 to 1,183 s each on 8 vCPUs (AMD EPYC 9755).", "single points in r²SCAN, then r²SCAN+rVV10, then PBEsol, with the search for lower states, in our DFT code, 6 runs (114 atoms): 83 to 117 s each on 8 vCPUs (AMD EPYC 9755).", "single points in HSE06, then DD-PBE0, with the search for lower states, in our DFT code, 6 runs (114 atoms): 15 to 31 s each on one H100.", "relaxations of the film with the guest taken out, in r²SCAN at the searches' cutoff, in our DFT code, 2 runs (113 atoms): 607 to 748 s each on 4 vCPUs (AMD EPYC 9755)."]}